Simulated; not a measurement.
{"formula": "Zr3C2N", "space_group": "C2/c", "property": "orbital make-up of the electronic states", "method": {"name": "r²SCAN, with Löwdin's projections of the states", "program": "our DFT code", "known_error": "In our tests on 61 crystals, our DFT code and VASP agreed within 0.05 eV on a centre and 1 point on a share nine times in ten, but another choice of orbitals often changes a share by 10 to 60% of itself, and typically moves a centre by 0.1 eV, or by 0.3 for an early metal's d and 0.7 for a metal's p."}, "notes": ["Our DFT code projects the states on free atoms' orbitals, made orthogonal by Löwdin's method, and our own script averages over energy, so counts and shares are approximate.", "A shell's centre is the mean energy of the middle 80% of its filled states, over all its element's atoms, and its marks are the means around their 10% and 90% points. Its count includes its share of the bonds, so a formally empty shell has one too.", "What a shell has below the lowest energy that is counted, as in the 2s bands of N, O and F, is left out, so its count can be short.", "Energies are from the Fermi level, and states are counted down to −12 eV. A shell may have gaps between its marks, so its centre is a mean and needn't be a level. Weight in a distant band can pull a mark far out, and the centre too.", "Densities of states are of both spins, and are converged to about 5%, except beside narrow peaks and in dips. Those at the Fermi level are averaged over about 0.1 eV, so beside a steep edge they take in its tail.", "The rest of the states lies in shells that aren't named, such as most elements' outer s, or in no orbital, as between the atoms. Most metals' empty p shells aren't projected on, so their neighbours' counts and shares take in part of that weight."], "structure": {"cell": {"a": 5.722, "b": 9.904, "c": 5.723, "beta": 109.52}, "sites": [["Zr", "4c", 0.25, 0.25, 0], ["Zr", "8f", 0.249, 0.0837, 0.5009], ["C", "4e", 0, 0.2498, 0.25], ["C", "4e", 0, 0.9164, 0.25], ["N", "4e", 0, 0.5843, 0.25]], "relaxed_in": "r²SCAN", "starting_structure": "a calculated one from the Alexandria database"}, "values": {"filled_shells": {"Zr 4d": {"electrons_per_atom": 2.6, "centre_eV": -3.83, "lower_mark_eV": -8.6, "upper_mark_eV": -1.6}, "C 2p": {"electrons_per_atom": 3.3, "centre_eV": -3.21, "lower_mark_eV": -4.8, "upper_mark_eV": -1.7}, "N 2p": {"electrons_per_atom": 4.2, "centre_eV": -4.57, "lower_mark_eV": -5.7, "upper_mark_eV": -2.8}}, "states_at_the_fermi_level_per_eV_per_atom": 0.2, "mean_states_per_eV_per_atom_in_ranges_from_the_fermi_level": {"−1.5 to 0 eV": 0.14, "−0.3 to 0 eV": 0.18, "0 to 0.3 eV": 0.23, "0 to 1.5 eV": 0.29}, "shares_at_the_fermi_level_percent": {"Zr 4d": 67, "C 2p": 21, "N 2p": 9, "the rest": 4}, "states_at_the_fermi_level_per_eV_per_atom_of_its_element": {"Zr 4d": 0.26, "C 2p": 0.13, "N 2p": 0.1}}, "ground_state": {"method": "r²SCAN", "program": "our DFT code", "energy_above_hull_meV_per_atom": 0, "magnetic_order": "none"}, "notes_on_the_results": {"notes": ["Within 1.5 eV of the Fermi level the density of states, per eV and atom and averaged over about 0.1 eV, is highest (0.39) at the upper end of that range. Within 1.5 eV of the Fermi level it is lowest (0.11) at −1.25 eV."]}, "run_times": {"this_property": ["Our DFT code, r²SCAN single point with density of states (12 atoms, 448 k-points, 2,352-point k-mesh for the density of states): 41 s on 16 vCPUs (AMD EPYC)."]}}